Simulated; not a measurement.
{"material": "LaRu2Si2", "space_group": "I4/mmm (139)", "method": "Plane-wave PAW DFT in our DFT code, on a perfect, fully ordered crystal, which may really be disordered, or stable only at another pressure or temperature. The main method, r²SCAN, relaxed it at 0 K within its space group, and searched its primitive cell for a lower electronic or magnetic state. Its Fermi surface is in r²SCAN, PBEsol, LAK (the meta-GGA of Lebeda, Aschebrock and Kümmel), HSE06 and r²SCAN with spin–orbit coupling, all from that structure and any moments, with no further search. Spin–orbit coupling is left out unless it's named. The interpolated bands were cut into sheets at a row of energies, for a thermal mean at 295 K, and Chambers's formula was summed over the electrons' semiclassical orbits on them, without magnetic breakdown. Except in any section on phonons, the scattering isn't calculated. Every state is assumed to have either the same mean free path λ or the same relaxation time, whose size then cancels from the weak-field Hall coefficient.", "definitions": "The Hall tensor R is that of E = (R B) × J, and is negative for electrons. Its mean is a third of its trace. The Hall density is 1/|eR|, from that mean, and counts the carriers only for a single round pocket. ρλ is the resistivity times an equal path, and its mean is that of the mean conductivity. The Hall mobility is the size of the mean R over the mean resistivity, so in an anisotropic metal it mixes directions. It's left out where the anisotropy is extreme, or puts it above the mobility for every choice of axes. The ballistic conductance is per area of the named plane. x lies along a, y in the plane of a and b, and z at right angles to both.", "tests": "Our tests, as shares of a Hall tensor's largest component (or of 0.5e-10 m³/C, if that is more), for assumed scattering: in the main method, finer meshes and sheets moved about 4,000 metals' tensors at 0 K by a median 0.3%, about one in 100 by over 10%, and the worst by 56%. Our own sum over the triangles stands in for the orbits where the usual sheets failed, where ρλ differs over tenfold between directions, or where the tensors at 0 and 295 K lie very far apart. In PBEsol, VASP with BoltzTraP2 repeated 131 cells of up to 8 atoms within a median 2.5% for equal paths and 5% for equal times, though a tenth were over about 20% off, and the worst 73%. The finer settings moved the mean transverse magnetoresistance at 100 T nm by a median 0.3% of itself and up to 20%, where it's over 0.001%. HSE06's k-mesh is twice as coarse as the others', and neither it nor the phonons' meshes were tested.", "lab_check": "Our Hall coefficients missed their lab check, which was fixed beforehand for equal paths. In 15 nonmagnetic compounds at room temperature, two of them silicides and none an aluminide, the main method's differed from the measured ones by a median 59%, with one sign wrong, and 5 of 14 elements' signs were wrong too. For equal times the compounds' differed by 57%, with no sign wrong. With the phonons' own scattering they differed by 39%, with no sign wrong, in the 14 that gave a value. Most of the measurements are of films or were read off figures, and three doubtful ones were left out. Other studies of three of our worst misses, which we looked for only afterwards, differ from those used by up to tenfold and lie nearer to ours, so these figures may overstate our errors up to twofold.", "series": ["Crystals in I4/mmm with 2 Ru, 2 Si and 1 X in the primitive cell: Hall coefficients", "Crystals in I4/mmm with 1 La, 2 Si and 2 X in the primitive cell: Hall coefficients", "Crystals in I4/mmm with 1 La, 2 Ru and 2 X in the primitive cell: Hall coefficients"], "doubts": ["Some of these results are doubtful; see the notes after them."], "with_the_phonons'_scattering": "Its phonons weren't calculated, so its stability is unchecked too.", "Hall_coefficient_at_295_K_for_assumed_scattering_1e-10_m3_C": {"r²SCAN": {"equal_mean_free_paths": {"field along a": 2.53, "field along c": 3.29, "mean": 2.79}, "equal_relaxation_times": {"field along a": 3.81, "field along c": 5.06, "mean": 4.23}}, "PBEsol": {"equal_mean_free_paths": {"field along a": 2.13, "field along c": 3.98, "mean": 2.75}, "equal_relaxation_times": {"field along a": 3.39, "field along c": 6.0, "mean": 4.26}}, "LAK": {"equal_mean_free_paths": {"field along a": 2.53, "field along c": 2.44, "mean": 2.5}, "equal_relaxation_times": {"field along a": 3.84, "field along c": 4.61, "mean": 4.09}}, "HSE06": {"equal_mean_free_paths": {"field along a": 2.71, "field along c": 2.52, "mean": 2.65}, "equal_relaxation_times": {"field along a": 4.0, "field along c": 3.8, "mean": 3.94}}, "r²SCAN with spin–orbit coupling": {"equal_mean_free_paths": {"field along a": 2.6, "field along c": 3.6, "mean": 2.93}, "equal_relaxation_times": {"field along a": 3.91, "field along c": 5.59, "mean": 4.47}}}, "its_mean_for_equal_paths": {"sign": "All 5 methods with a value have it positive, though they share that assumption.", "range_across_methods_1e-10_m3_C": 0.43, "as_percent_of_their_mean_size": 16.0}, "from_that_mean": {"r²SCAN": {"sign": "as of holes", "Hall_density_1e22_per_cm3": 2.24, "Hall_density_per_atom": 0.401, "Hall_mobility_for_each_nm_of_path_cm2_V_s": 1.65}, "PBEsol": {"sign": "as of holes", "Hall_density_1e22_per_cm3": 2.27, "Hall_density_per_atom": 0.406, "Hall_mobility_for_each_nm_of_path_cm2_V_s": 1.68}, "LAK": {"sign": "as of holes", "Hall_density_1e22_per_cm3": 2.5, "Hall_density_per_atom": 0.446, "Hall_mobility_for_each_nm_of_path_cm2_V_s": 1.51}, "HSE06": {"sign": "as of holes", "Hall_density_1e22_per_cm3": 2.35, "Hall_density_per_atom": 0.421, "Hall_mobility_for_each_nm_of_path_cm2_V_s": 1.51}, "r²SCAN with spin–orbit coupling": {"sign": "as of holes", "Hall_density_1e22_per_cm3": 2.13, "Hall_density_per_atom": 0.381, "Hall_mobility_for_each_nm_of_path_cm2_V_s": 1.72}}, "by_band_in_r²SCAN_for_equal_paths": {"about": "The bands near the Fermi level, upwards in energy, but for those with next to no part. Two that a screw axis sticks together on a face of the zone count as one.", "bands": [{"percent_of_the_conductivity": 5.6, "part_of_the_mean_Hall_coefficient_1e-10_m3_C": 1.19}, {"percent_of_the_conductivity": 7.1, "part_of_the_mean_Hall_coefficient_1e-10_m3_C": 1.23}, {"percent_of_the_conductivity": 75.9, "part_of_the_mean_Hall_coefficient_1e-10_m3_C": 2.95}, {"percent_of_the_conductivity": 11.5, "part_of_the_mean_Hall_coefficient_1e-10_m3_C": -2.58}]}, "magnetoresistance": {"about": "The rise of the resistivity in a field, in % and to no finer than 0.001, for equal paths. It depends only on the field times the path. A mean is over fields and currents along x, y and z. These values have no lab check.", "transverse_mean": {"r²SCAN": {"100 T nm": 0.55, "1000 T nm": 19.0}, "PBEsol": {"100 T nm": 0.59, "1000 T nm": 20.0}, "LAK": {"100 T nm": 0.57, "1000 T nm": 19.0}, "HSE06": {"100 T nm": 0.58, "1000 T nm": 19.0}, "r²SCAN with spin–orbit coupling": {"100 T nm": 0.46, "1000 T nm": 18.0}}, "longitudinal_mean": {"r²SCAN": {"100 T nm": 0.19, "1000 T nm": 3.7}, "PBEsol": {"100 T nm": 0.24, "1000 T nm": 4.3}, "LAK": {"100 T nm": 0.18, "1000 T nm": 3.8}, "HSE06": {"100 T nm": 0.19, "1000 T nm": 3.7}, "r²SCAN with spin–orbit coupling": {"100 T nm": 0.12, "1000 T nm": 3.0}}, "in_r²SCAN_at_100_T_nm": {"field along x": {"current along x": 0.25, "current along y": 0.61, "current along z": 0.38}, "field along y": {"current along x": 0.61, "current along y": 0.25, "current along z": 0.38}, "field along z": {"current along x": 0.65, "current along y": 0.65, "current along z": 0.079}}}, "Fermi_surface": {"r²SCAN": {"rho_lambda_1e-16_ohm_m2": {"along a": 24.9, "along c": 10.3, "mean": 16.9}, "mean_speed_1e5_m_s": 6.02, "ballistic_conductance_1e15_S_m2": {"(001)": 0.611, "(100)": 0.347, "(110)": 0.365, "(101)": 0.401, "(111)": 0.37}}, "PBEsol": {"rho_lambda_1e-16_ohm_m2": {"along a": 25.0, "along c": 9.67, "mean": 16.4}, "mean_speed_1e5_m_s": 5.7, "ballistic_conductance_1e15_S_m2": {"(001)": 0.642, "(100)": 0.349, "(110)": 0.37, "(101)": 0.409, "(111)": 0.377}}, "LAK": {"rho_lambda_1e-16_ohm_m2": {"along a": 23.9, "along c": 10.3, "mean": 16.6}, "mean_speed_1e5_m_s": 6.07, "ballistic_conductance_1e15_S_m2": {"(001)": 0.615, "(100)": 0.36, "(110)": 0.375, "(101)": 0.411, "(111)": 0.381}}, "HSE06": {"rho_lambda_1e-16_ohm_m2": {"along a": 26.3, "along c": 10.6, "mean": 17.6}, "mean_speed_1e5_m_s": 7.13, "ballistic_conductance_1e15_S_m2": {"(001)": 0.593, "(100)": 0.33, "(110)": 0.35, "(101)": 0.383, "(111)": 0.355}}, "r²SCAN with spin–orbit coupling": {"rho_lambda_1e-16_ohm_m2": {"along a": 25.1, "along c": 10.3, "mean": 17.0}, "mean_speed_1e5_m_s": 5.95, "ballistic_conductance_1e15_S_m2": {"(001)": 0.608, "(100)": 0.345, "(110)": 0.361, "(101)": 0.398, "(111)": 0.366}}}, "at_0_K": {"Hall_coefficient_1e-10_m3_C": {"r²SCAN": {"equal_mean_free_paths": {"field along a": 2.48, "field along c": 3.53, "mean": 2.83}, "equal_relaxation_times": {"field along a": 3.83, "field along c": 5.14, "mean": 4.27}}}, "largest_change_of_a_component_with_finer_meshes_and_sheets_in_r²SCAN": {"equal_mean_free_paths": {"1e-10_m3_C": 0.003, "percent_of_the_largest_component": 0.1}, "equal_relaxation_times": {"1e-10_m3_C": 0.005, "percent_of_the_largest_component": 0.1}}}, "copper_calculated_likewise": {"Hall_coefficient_at_295_K_1e-10_m3_C": {"with_the_phonons'_scattering": {"r²SCAN": -0.399, "PBEsol": -0.389, "RPBE": -0.477}, "equal_mean_free_paths": {"r²SCAN": -0.357, "PBEsol": -0.358, "LAK": -0.35, "HSE06": -0.375}, "equal_relaxation_times": {"r²SCAN": -0.452, "PBEsol": -0.453, "LAK": -0.444, "HSE06": -0.472}}, "transverse_magnetoresistance_at_100_T_nm_percent": {"r²SCAN": 0.027, "PBEsol": 0.027, "LAK": 0.027, "HSE06": 0.028}}, "structure_in_r²SCAN": {"conventional_cell": {"lengths_A": [4.2285, 4.2285, 10.0004], "angles_deg": [90.0, 90.0, 90.0]}, "primitive_vectors_A": [[-2.1142, 2.1142, 5.0002], [2.1142, -2.1142, 5.0002], [2.1142, 2.1142, -5.0002]], "fractional_sites": [["La", 0.0, 0.0, 0.0], ["Ru", 0.75, 0.25, 0.5], ["Ru", 0.25, 0.75, 0.5], ["Si", 0.3583, 0.3583, 0.0], ["Si", 0.6417, 0.6417, 0.0]]}, "notes_on_the_results": {"doubts": ["In r²SCAN its ρλ differs 2.4-fold between directions, so a polycrystal's Hall coefficient can lie far from this mean."]}, "run_times": ["r²SCAN relaxation of the crystal, with a search for lower electronic states, in our DFT code (5 atoms): 406 s on 32 vCPUs (Intel Xeon).", "r²SCAN Fermi sheets at 295 K, with their orbits in a magnetic field, in our DFT code (5 atoms): 198 s on 16 vCPUs (Intel Xeon).", "r²SCAN Fermi sheets at 0 K, with their orbits in a magnetic field, in our DFT code, 2 runs (5 atoms): 43 to 65 s each on 16 vCPUs (Intel Xeon).", "PBEsol Fermi sheets at 295 K, with their orbits in a magnetic field, in our DFT code (5 atoms): 84 s on 16 vCPUs (Intel Xeon).", "LAK Fermi sheets at 295 K, with their orbits in a magnetic field, in our DFT code (5 atoms): 145 s on 16 vCPUs (Intel Xeon).", "HSE06 Fermi sheets at 295 K, with their orbits in a magnetic field, in our DFT code (5 atoms): 89 s on 16 vCPUs (Intel Xeon).", "r²SCAN with spin–orbit coupling Fermi sheets at 295 K, with their orbits in a magnetic field, in our DFT code (5 atoms): 185 s on 16 vCPUs (Intel Xeon)."]}